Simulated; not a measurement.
{"formula": "ZnGa3ON3", "space_group": "P1", "property": "point defect", "of": {"defect": "O vacancy", "site": ["O", "1a", 0.4846, 0.4846, 0.7016]}, "method": {"name": "HSE06 supercell at one k-point, with the atoms held where r²SCAN left them after a search in PBEsol, and corrected for its size", "program": "VASP 6.6.1, with our DFT code for the band gap and the permittivities, and pydefect 0.10.1 for the correction", "known_error": "Seven anion vacancies' levels were 0.5 eV from measured ones on average."}, "notes": ["The remaining notes are on the crystal's structure and ground state.", "The gap of an oxide of Zn, Cd, In or tetravalent Sn in r²SCAN is often half the real one."], "caution": "Some of these results are doubtful; see the notes after them.", "structure": {"cell": {"a": 6.395, "b": 6.395, "c": 10.393, "alpha": 90.03, "beta": 90.05, "gamma": 119.99}, "sites": [["Zn", "1a", 0, 0, 0], ["Zn", "1a", 0.1609, 0.8238, 0.2469], ["Zn", "1a", 0.4902, 0.496, 0.4992], ["Zn", "1a", 0.6615, 0.8387, 0.7503], ["Ga", "1a", 0.1494, 0.3239, 0.7559], ["Ga", "1a", 0.1569, 0.3376, 0.2557], ["Ga", "1a", 0.1579, 0.8303, 0.7543], ["Ga", "1a", 0.4832, 0.9973, 0.0055], ["Ga", "1a", 0.4829, 0.487, 0.0044], ["Ga", "1a", 0.5011, 0.0031, 0.5057], ["Ga", "1a", 0.6481, 0.828, 0.2561], ["Ga", "1a", 0.6577, 0.3231, 0.7541], ["Ga", "1a", 0.6584, 0.3285, 0.2543], ["Ga", "1a", 0.983, 0.4841, 0.5039], ["Ga", "1a", 0.985, 0.0023, 0.5061], ["Ga", "1a", 0.9913, 0.4963, 0.0042], ["O", "1a", 0.1554, 0.8286, 0.4501], ["O", "1a", 0.4846, 0.4846, 0.7016], ["O", "1a", 0.6442, 0.8216, 0.9498], ["O", "1a", 0.9831, 1.0011, 0.1995], ["N", "1a", 0.1498, 0.326, 0.4403], ["N", "1a", 0.1599, 0.338, 0.9402], ["N", "1a", 0.16, 0.8228, 0.9407], ["N", "1a", 0.4841, 0.9993, 0.69], ["N", "1a", 0.4898, 0.4957, 0.1915], ["N", "1a", 0.4992, 0.0016, 0.1899], ["N", "1a", 0.6564, 0.3294, 0.9406], ["N", "1a", 0.6594, 0.3262, 0.4404], ["N", "1a", 0.6602, 0.8367, 0.441], ["N", "1a", 0.9837, 0.4865, 0.19], ["N", "1a", 0.9896, 0.4962, 0.6905], ["N", "1a", 0.9998, 0.9996, 0.6908]], "relaxed_in": "r²SCAN", "starting_structure": "a calculated one from the Open Quantum Materials Database"}, "values": {"host_band_gap_eV": 2.61, "stable_charges": [2, 0], "further_charges_may_be_stable": true, "transition_levels": [{"charges": "+2/0", "above_valence_band_eV": 0.94, "below_conduction_band_eV": 1.68}]}, "ground_state": {"method": "r²SCAN", "program": "our DFT code", "energy_above_hull_meV_per_atom": 32, "magnetic_order": "none"}, "notes_on_the_results": {"notes": ["Charges from +2 to 0 were calculated, in a supercell of 96 atoms whose images lie 11.1 Å apart. There, at one mean-value k-point, away from Γ, VASP relaxed nine defect structures with PBEsol, and then, with r²SCAN, the best at each charge that the defect held. A relaxation stops, often at its first step in the second functional, once it is predicted to gain under 4 meV more in the first or 8 meV in the second, and that gain is counted. One that runs out of steps may have up to 50 meV left. The size correction (after Kumagai and Oba) uses a static permittivity of 9.6 to 10.9 by axis. Of three sites it is on the one that is lowest at a charge of +2, by 0.06 and 0.63 eV in PBEsol. Its other charges were started only there, and on another site its levels may differ. Of the four sites that O has, only three were calculated.", "VASP then ran HSE06 on three of the defect's structures and on the perfect cell, with the atoms held. Those are the states that were stable in r²SCAN or might become so, and the hybrid hasn't tested any other charge. The valence-band top is the perfect cell's highest level, moved by r²SCAN's step from its k-point to the true top, and the gap of 2.6 eV is HSE06's by our DFT code.", "As the Fermi level rises through the gap, the defect's charge goes from +2 to 0. (+2/0) lies 0.94 eV above the valence-band top and 1.68 eV below the conduction-band bottom. It takes more than one electron at once, but there the charge +1 lies 0.04 eV higher, so near that a negative U isn't shown. No negative state was found to be stable in the gap.", "Counting from the valence-band top, the study from r²SCAN's energies, in the same gap, has (+2/0) at 0.90 eV.", "At a charge of +2, its 2 nearest Ga (at first 1.94 Å away) move about 0.35 Å outwards, and its 2 nearest Zn (at first 2.02 to 2.10 Å away) move about 0.25 Å outwards. At a charge of 0, its 2 nearest Ga (at first 1.94 Å away) move about 0.1 Å inwards, and its 2 nearest Zn (at first 2.02 to 2.10 Å away) move about 0.15 Å inwards.", "No run was made at a negative charge, since the search stops where PBEsol shows no level of the defect's own for more electrons, so such a state isn't ruled out.", "HSE06 often makes so wide a gap too narrow, by a few tenths of an eV or, in the widest, by over 2 eV, so levels may lie further from one edge or both than is given, and one just inside the true gap may be missed."]}, "run_times": {"this_property": ["Our DFT code, r²SCAN single point (32 atoms, 32 k-points): 27 s on 4 vCPUs (Intel Xeon 6975P-C).", "Our DFT code, HSE06 single point (32 atoms, 32 k-points): 8.1 min on 16 vCPUs (AMD EPYC).", "Our DFT code, r²SCAN single point with band energies (32 atoms, 60 k-points, bands at 4 k-points): 56 s on 16 vCPUs (Intel Xeon).", "Our DFT code, r²SCAN DFPT Γ-point phonons, permittivity and Born charges with their ground state (32 atoms, 60 k-points, 120-point k-mesh for the density and further k-points of its own for the field's response): 13 min on 16 vCPUs (AMD EPYC).", "pydefect, finite-size charge corrections, 10 runs: 2 to 3 s each on 4 vCPUs (AMD EPYC), summing to 28 s.", "Its runs, timed or not, include those on the perfect crystal, and the semilocal search for the defect's structures."]}}